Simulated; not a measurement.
{"formula": "Pb(OH)Cl", "space_group": "C2/m", "property": "one free layer's structure and bands, and the energy to peel it off the crystal", "method": {"name": "r²SCAN+rVV10, with HSE06 for the gap that is marked so", "program": "dft", "known_error": "In our tests its exfoliation energies lay within the wide scatter of measurements for three crystals and 35% under the one measurement for a fourth, the gaps of 11 monolayers were on average a fifth narrower than tunnelling spectra give on a substrate (which itself narrows them), and the ionisation energies of three dichalcogenides were within 0.15 eV of the usual values on a substrate, so that with the narrow gaps their affinities came out 0.4 to 0.6 eV too large, while wide-gap BN's ionisation energy was 1.5 eV too small. Those tests were all without HSE06."}, "notes": ["Here k is in the reciprocal vectors of the layer's cell.", "The layer's other figures leave out spin–orbit coupling.", "The layer was relaxed with about 14 Å of vacuum between its images, keeping its symmetry, and wasn't tested for distortions or unstable vibrations. Its cell is converged to about 0.3% by its stress, with any steps made between relaxations in fixed cells.", "The space group and the ground state are the bulk crystal's, as are the sizes of the errors in the later notes, though their warnings about the method hold for the layer too.", "The remaining notes are on the crystal's structure and ground state.", "The gap in r²SCAN+rVV10 is typically 20 to 30% too narrow, by our tests.", "With spin–orbit coupling a gap in r²SCAN+rVV10 is usually too narrow, so it needn't be nearer the real one than the gap without."], "caution": "Some of these results are doubtful; see the notes after them.", "values": {"exfoliation_energy_meV_per_Å2": 29.4, "exfoliation_energy_meV_per_atom": 79, "layer_band_gap_eV": 3.97, "layer_gap_is_direct": true, "layer_valence_top_at": "k = (0, 0.5)", "layer_conduction_bottom_at": "k = (0, 0.5)", "layer_band_gap_hse06_eV": 4.45, "layer_band_gap_with_spin_orbit_eV": 3.49, "layer_ionisation_energy_eV": 6.17, "layer_electron_affinity_eV": 2.2, "layer_magnetic_order": "none", "layer_thickness_between_outermost_nuclei_Å": 3.81, "layer_strain_when_freed_percent": {"least": -2.3, "greatest": 0.7}, "layer_spacing_in_the_crystal_Å": 6.39, "shortest_contact_between_layers_Å": 3.41}, "structure": {"free_layer": {"layer_group_in_its_standard_setting": "c2/m11", "cell": {"a": 4.024, "b": 5.65, "gamma": 110.86}, "columns": ["element", "x", "y", "height_Å"], "atoms": [["Pb", 0.2573, 0.5147, -1.652], ["Pb", 0.7427, 0.4853, 1.652], ["O", 0.6744, 0.3488, -0.551], ["O", 0.3256, 0.6512, 0.551], ["H", 0.5837, 0.1675, -0.697], ["H", 0.4163, 0.8325, 0.697], ["Cl", 0.9628, 0.9256, -1.906], ["Cl", 0.0372, 0.0744, 1.906]], "relaxed_in": "r²SCAN+rVV10"}, "bulk_crystal": {"cell": {"a": 10.811, "b": 3.996, "c": 7.202, "beta": 117.46}, "sites": [["Pb", "4i", 0.1716, 0, 0.2379], ["O", "4i", 0.2002, 0, 0.5875], ["H", "4i", 0.1177, 0, 0.6078], ["Cl", "4i", 0.4334, 0, 0.1928]], "relaxed_in": "r²SCAN+rVV10", "starting_structure": "a measured one from the Crystallography Open Database"}}, "ground_state": {"method": "r²SCAN+rVV10", "program": "dft", "energy_above_hull_meV_per_atom": 0, "magnetic_order": "none"}, "notes_on_the_results": {"notes": ["Where the edges lie is less sure than the gap, since other valleys may come close.", "In HSE06, by the DFT code, at the same positions and without spin–orbit coupling, the layer's gap is 4.45 eV, direct or nearly so. The crystal's gap in HSE06 is 3.78 eV.", "In the DFT code's r²SCAN+rVV10, the layer's gap is 3.49 eV with spin–orbit coupling and 3.97 eV without.", "The shortest contact between the crystal's layers is Pb–Cl, which may be partly a chemical bond, unlike those in the van der Waals crystals of our tests."]}, "run_times": {"this_property": ["r²SCAN+rVV10 single point, 10 runs (8 atoms): from 5 s (25 k-points, cell with vacuum) to 13 s (180 k-points) on 4 vCPUs (AMD EPYC), summing to 96 s.", "r²SCAN+rVV10 relaxation in a fixed cell, 6 runs (8 atoms): from 7 s (36 k-points, cell with vacuum, 5 steps) to 11 s (36 k-points, cell with vacuum, 7 steps) on 16 vCPUs (AMD EPYC), summing to 52 s.", "r²SCAN+rVV10 single point with band energies, 2 runs (8 atoms, 36 k-points, bands at 66 k-points, cell with vacuum): 5 to 8 s each on 16 vCPUs (AMD EPYC).", "r²SCAN+rVV10 single point with band energies, 2 runs (8 atoms, 36 k-points, bands at 24 k-points, cell with vacuum): 12 to 15 s each on 4 vCPUs (AMD EPYC).", "HSE06 single point with band energies, 2 runs (8 atoms, bands at 2 k-points): 9 s (36 k-points) and 14 s (15 k-points, cell with vacuum) on 16 vCPUs (AMD EPYC).", "r²SCAN+rVV10+SOC single point with band energies, 2 runs (8 atoms, 25 k-points, cell with vacuum): 7 s (bands at 11 k-points) and 11 s (with a search for the band edges over many further k-points) on 16 vCPUs (AMD EPYC).", "Together these used 36 vCPU-minutes."]}}